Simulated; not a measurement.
{"formula": "CoPuO4", "space_group": "Cmmm", "property": "relaxed structure and formation energy", "method": {"name": "r²SCAN+U (U = 2.3 eV on Co)", "program": "dft", "known_error": "On oxides and halides with a U in our tests, it missed measured formation enthalpies by 0.03 eV per atom and volumes by 1% on average."}, "notes": ["A learned potential took the relaxation's first steps, and DFT finished it. No distortion of lower symmetry was looked for, except any that an order of spins or orbitals brings, so the crystal may be unstable against one.", "The values with spin–orbit coupling rest on a further run, with no atom moved and the spins started along c. All the others leave it out. With Pa to Cm we haven't tested the coupling's effect on the formation energy against measurement, and it can differ much between functionals and between programs.", "The hull is built from a list of measured and predicted phases of these elements, in the same method. Most of those were relaxed by a learned potential and then loosely by DFT, which in a few left the potential's cell as it was.", "The energies of the metals with a U, and of O₂, F₂ and Cl₂, each have a shift that is fitted to measured formation enthalpies.", "The density takes Pu's mass number as 244.", "A label such as O1 counts that element's sites, in the structure's order.", "Our list of phases has no other structure of this formula, so none was compared.", "A partly filled 5f shell has several states in r²SCAN, and a calculation can end in one that is up to 0.1 eV per atom above the lowest, with another gap and another ranking of the magnetic orders.", "The moments on plutonium are the spins alone, without the orbital moment, which opposes the spin and is usually as large or larger. The real moments on plutonium, and their order, may be quite different, or they may vanish.", "Plutonium has no stable isotope, so this crystal is radioactive.", "r²SCAN+U can choose the wrong magnetic order, or give one to a crystal that really has none."], "caution": "Some of these results are doubtful; see the notes after them.", "values": {"formation_energy_eV_per_atom": -2.277, "energy_above_hull_meV_per_atom": 72, "band_gap_eV": 0.0, "states_at_fermi_level_per_eV_per_atom": 0.2, "unenhanced_sommerfeld_coefficient_mJ_per_K2_per_mol_of_atoms": 0.47, "density_g_per_cm3": 8.37, "volume_Å3_per_atom": 12.13, "magnetic_order": "antiferromagnetic", "kind_of_order_is_decided_in_this_method": true, "net_moment_μB_per_formula_unit": 0.0, "formation_energy_with_spin_orbit_eV_per_atom": -2.352, "band_gap_with_spin_orbit_eV": 0.0, "states_at_fermi_level_with_spin_orbit_per_eV_per_atom": 0.15, "dimensions_of_bonding": 3, "is_polar": false, "nearest_neighbours_Å": {"Pu–O": 1.91, "Co–O": 1.96}, "neighbours": {"Co": "6 O (2 at 1.96 and 4 at 2.17 Å) [CoO₆ octahedron, uneven bonds, angles 75 to 105°]", "Pu": "6 O (2 at 1.91 and 4 at 2.16 Å, the nearest two 180° apart) [PuO₆ octahedron, uneven bonds, angles 74 to 106°]", "O1": "1 Pu at 1.91 Å and 2 Co at 2.17 Å", "O2": "1 Co at 1.96 Å and 2 Pu at 2.16 Å"}, "shortest_distances_of_other_pairs_Å": {"Co–Co": 3.45, "Pu–Pu": 3.45, "Co–Pu": 3.66}, "lowest_mixture_of_other_formulas": [{"formula": "PuO2", "space_group": "Fm-3m", "share_of_atoms": 0.5, "formation_energy_eV_per_atom": -3.679, "structure_is_from": "the Materials Project"}, {"formula": "Co3O4", "space_group": "Fd-3m", "share_of_atoms": 0.389, "formation_energy_eV_per_atom": -1.309, "structure_is_from": "the Materials Project"}, {"formula": "O2", "share_of_atoms": 0.111}], "energy_above_that_mixture_meV_per_atom": 72}, "structure": {"cell": {"a": 6.461, "b": 6.522, "c": 3.455}, "sites": [["Co", "2a", 0, 0, 0], ["Pu", "2c", 0.5, 0, 0.5], ["O", "4h", 0.2041, 0, 0.5], ["O", "4i", 0, 0.3005, 0]], "relaxed_in": "r²SCAN+U (U = 2.3 eV on Co)", "before_relaxation": {"source": "a calculated one from the Alexandria database", "space_group": "Cmmm", "cell": {"a": 6.549, "b": 6.608, "c": 3.441}, "sites": [["Co", "2a", 0, 0, 0], ["Pu", "2c", 0.5, 0, 0.5], ["O", "4h", 0.2025, 0, 0.5], ["O", "4i", 0, 0.3012, 0]]}}, "notes_on_the_results": {"notes": ["The states at the Fermi level are averaged over about 0.1 eV. Its bands overlap so little that this average may be what gives it most of them, so they and the Sommerfeld coefficient are only rough.", "Through its 6 O, Co shares edges with 2 Co, and corners with 8 Pu. Through its 6 O, Pu shares edges with 2 Pu, and corners with 8 Co.", "The formation energy is relative to Co's fitted energy, distorted δ-Pu (not its usual form, antiferromagnetic in r²SCAN, unlike the real metal) and O₂'s fitted energy.", "The relaxed crystal is itself among the listed phases, one built by analogy.", "Occupations of the d shells' natural orbitals, out of 1 for each spin, with U = 2.3 eV on Co: Co, majority 1.00, 0.99 × 2, 0.98, 0.97 and minority 0.99, 0.95, 0.16, 0.09, 0.06.", "The electrons with a U may settle in several states, and this is the lowest that a search found in this cell.", "It has no gap, as the valence and conduction bands overlap, by at least 0.12 eV. r²SCAN puts the filled 5f levels of plutonium too high and the empty ones too low, which can close a gap.", "With spin–orbit coupling any gap is at most 0.03 eV.", "The crystal comes out as a metal with its U, which suits insulators: a U favours moments, and an order of charges or orbitals that would open a gap can be missed."]}, "run_times": {"relaxation_and_ground_state": ["The learned potential PET-OMat, first guess at the structure, which DFT may not use (6 atoms): 8 s on 4 vCPUs (Intel Xeon).", "r²SCAN+U single point, 19 runs: from 8 s (6 atoms, 128 k-points, spin-polarised) to 1.7 min (6 atoms, 1,152 k-points, spin-polarised) on 4 vCPUs, summing to 7.7 min.", "r²SCAN+U single point, 12 runs (spin-polarised): from 6 s (6 atoms, 250 k-points, light settings) to 81 s (12 atoms, 192 k-points, light settings) on 16 vCPUs (Intel Xeon), summing to 7.1 min.", "r²SCAN+U search for the lowest filling of the orbitals, 2 runs (spin-polarised, light settings): 8 s (12 atoms, 45 k-points) and 40 s (6 atoms, 54 k-points) on 4 vCPUs (AMD EPYC).", "r²SCAN+U relaxation, 3 runs (spin-polarised): from 39 s (12 atoms, 144 k-points, 7 steps) to 2.6 min (12 atoms, 140 k-points, 8 steps) on 16 vCPUs (Intel Xeon), summing to 4.6 min.", "r²SCAN+U single point with band energies, 4 runs (12 atoms, 576 k-points, spin-polarised): from 23 s (bands at 40 k-points) to 57 s (bands at 825 k-points) on 16 vCPUs, summing to 2.2 min.", "r²SCAN+U single point with density of states (12 atoms, 180 k-points, 1,440-point k-mesh for the density of states, spin-polarised): 14 s on 16 vCPUs (Intel Xeon).", "r²SCAN+U+SOC single point with density of states (12 atoms, 180 k-points, 1,440-point k-mesh for the density of states): 4.8 min on 16 vCPUs (Intel Xeon).", "r²SCAN+U+SOC single point with band energies (12 atoms, 180 k-points, bands at 16 k-points): 2.2 min on 16 vCPUs (Intel Xeon).", "Together these used 6.2 vCPU-hours."]}}